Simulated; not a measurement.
{"material": "amorphous Ba₀.₇Si₀.₃O₁.₃ on GaN", "family": "amorphous insulators on GaN and silicon carbide", "design": {"channel": "GaN", "host": "Ba", "guest": "Si", "share": 0.3, "nitrogen": 0}, "what": "one periodic stack of amorphous Ba₀.₇Si₀.₃O₁.₃ and GaN(0001), with two interfaces", "formula": "Ba31Ga120H18N120O66Si13", "method": "Quenched from the melt with the learned potential PET-MAD, and partly relaxed in r²SCAN with the channel's inner planes held. The barriers use this stack's line-up, HSE06 edges for the channel, and dielectric-dependent PBE0 edges for the vibrating glass. The channel is two mirrored halves, whose backs are capped with hydrogen and face each other across a gap.", "check_against_measurements": {"summary": "Barriers for holes were compared with 18 photoemission values from three groups, mostly of simple oxides on GaN. A change of insulator within one group's values was 0.63 eV off, against 1.03 eV for predicting no change, but among the metal oxides alone it was hardly better than predicting no change. Barriers for electrons failed the same check (1.6 eV off, no better than no change), and oxynitrides, the interface's own dipole and the other properties are unchecked.", "properties": {"barrier for holes": {"bar": "missed, with an error in a change of 0.63 eV, where 0.5 was allowed and predicting no change gives 1.03", "least_change_taken_as_resolved": "0.65 eV"}}, "failed": {"barrier for electrons": "an error in a change of 1.63 eV, against a bar of 0.50 and 1.60 for predicting no change"}}, "known_limit": "Against 12 measured cases on GaN and SiC, ten of this method's conduction edges were within about 0.8 eV, as often high as low. MgO's was about 3 eV too low, and that of an oxide of Al and Ti 1.5 eV too high. So a change in the barrier for electrons between insulators was no better than predicting none.", "caveats": ["By our own rule, a cell is partly crystallised if its cations' strongest Bragg peak is over half a perfect crystal's. Glassy ones have 0.15 to 0.4 of it, and some lie between.", "The hybrid's gaps of these glasses can miss those of real films by about 2 eV either way. Silica's is 9.9 eV against a measured 8.9 (Afanas'ev and Stesmans, 2000), and MgO's barriers on GaN are 2.3 eV for holes and 0.1 for electrons, against a measured 1.2 and 2.8 (Supardan and colleagues, 2019)."], "quench_ps": 13.8, "partly_crystallised": false, "strongest_bragg_peak_of_the_cations": 0.268, "barriers_ev": {"electrons": 0.988, "holes": 1.339}, "r2scan_gap_at_one_k_point_ev": 2.293, "largest_force_left_ev_angstrom": 0.181, "structure_from_learned_potential": {"lattice_angstrom": [[9.567, 5.524, 0.0], [-9.567, 5.524, 0.0], [0.0, 0.0, 50.654]], "sites_fractional": [["Ga", 0.9744, 0.4868, 0.5546], ["Ga", 0.1687, 0.8392, 0.5548], ["Ga", 0.0004, 0.0023, 0.5567], ["Ga", 0.1641, 0.3326, 0.5557], ["Ga", 0.326, 0.6651, 0.557], ["Ga", 0.3361, 0.1743, 0.5525], ["Ga", 0.5091, 0.5074, 0.5567], ["Ga", 0.663, 0.8431, 0.5559], ["Ga", 0.4979, 0.0016, 0.5529], ["Ga", 0.686, 0.3371, 0.5506], ["Ga", 0.8403, 0.6691, 0.5553], ["Ga", 0.8339, 0.1703, 0.5429], ["N", 0.1544, 0.6609, 0.5442], ["N", 0.333, 0.0036, 0.5404], ["N", 0.1661, 0.1687, 0.5417], ["N", 0.3354, 0.5007, 0.5434], ["N", 0.4916, 0.8317, 0.5417], ["N", 0.5111, 0.3387, 0.5425], ["N", 0.6726, 0.6774, 0.5433], ["N", 0.8344, 0.0017, 0.5405], ["N", 0.6622, 0.1619, 0.5385], ["N", 0.8324, 0.5095, 0.5377], ["N", 0.0031, 0.839, 0.5422], ["N", 0.0031, 0.3386, 0.5398], ["Ga", 0.1653, 0.6662, 0.5042], ["Ga", 0.3325, 1.0, 0.5024], ["Ga", 0.1655, 0.1664, 0.5032], ["Ga", 0.3343, 0.5006, 0.5042], ["Ga", 0.4987, 0.8323, 0.5033], ["Ga", 0.5014, 0.3351, 0.5032], ["Ga", 0.6678, 0.6677, 0.5041], ["Ga", 0.8335, 0.996, 0.502], ["Ga", 0.6631, 0.1655, 0.5003], ["Ga", 0.8343, 0.5024, 0.5009], ["Ga", 0.0004, 0.8338, 0.5036], ["Ga", 0.0045, 0.3378, 0.5014], ["N", 0.0, 0.5, 0.49], ["N", 0.1667, 0.8333, 0.49], ["N", 0.0, 0.0, 0.49], ["N", 0.1667, 0.3333, 0.49], ["N", 0.3333, 0.6667, 0.49], ["N", 0.3333, 0.1667, 0.49], ["N", 0.5, 0.5, 0.49], ["N", 0.6667, 0.8333, 0.49], ["N", 0.5, 0.0, 0.49], ["N", 0.6667, 0.3333, 0.49], ["N", 0.8333, 0.6667, 0.49], ["N", 0.8333, 0.1667, 0.49], ["Ga", 0.0, 0.5, 0.4514], ["Ga", 0.1667, 0.8333, 0.4514], ["Ga", 0.0, 0.0, 0.4514], ["Ga", 0.1667, 0.3333, 0.4514], ["Ga", 0.3333, 0.6667, 0.4514], ["Ga", 0.3333, 0.1667, 0.4514], ["Ga", 0.5, 0.5, 0.4514], ["Ga", 0.6667, 0.8333, 0.4514], ["Ga", 0.5, 0.0, 0.4514], ["Ga", 0.6667, 0.3333, 0.4514], ["Ga", 0.8333, 0.6667, 0.4514], ["Ga", 0.8333, 0.1667, 0.4514], ["N", 0.1667, 0.6667, 0.4387], ["N", 0.3333, 1.0, 0.4387], ["N", 0.1667, 0.1667, 0.4387], ["N", 0.3333, 0.5, 0.4387], ["N", 0.5, 0.8333, 0.4387], ["N", 0.5, 0.3333, 0.4387], ["N", 0.6667, 0.6667, 0.4387], ["N", 0.8333, 1.0, 0.4387], ["N", 0.6667, 0.1667, 0.4387], ["N", 0.8333, 0.5, 0.4387], ["N", 0.0, 0.8333, 0.4387], ["N", 1.0, 0.3333, 0.4387], ["Ga", 0.1667, 0.6667, 0.4001], ["Ga", 0.3333, 1.0, 0.4001], ["Ga", 0.1667, 0.1667, 0.4001], ["Ga", 0.3333, 0.5, 0.4001], ["Ga", 0.5, 0.8333, 0.4001], ["Ga", 0.5, 0.3333, 0.4001], ["Ga", 0.6667, 0.6667, 0.4001], ["Ga", 0.8333, 1.0, 0.4001], ["Ga", 0.6667, 0.1667, 0.4001], ["Ga", 0.8333, 0.5, 0.4001], ["Ga", 0.0, 0.8333, 0.4001], ["Ga", 1.0, 0.3333, 0.4001], ["N", 0.0, 0.5, 0.3875], ["N", 0.1667, 0.8333, 0.3875], ["N", 0.0, 0.0, 0.3875], ["N", 0.1667, 0.3333, 0.3875], ["N", 0.3333, 0.6667, 0.3875], ["N", 0.3333, 0.1667, 0.3875], ["N", 0.5, 0.5, 0.3875], ["N", 0.6667, 0.8333, 0.3875], ["N", 0.5, 0.0, 0.3875], ["N", 0.6667, 0.3333, 0.3875], ["N", 0.8333, 0.6667, 0.3875], ["N", 0.8333, 0.1667, 0.3875], ["Ga", 0.0, 0.5, 0.3488], ["Ga", 0.1667, 0.8333, 0.3488], ["Ga", 0.0, 0.0, 0.3488], ["Ga", 0.1667, 0.3333, 0.3488], ["Ga", 0.3333, 0.6667, 0.3488], ["Ga", 0.3333, 0.1667, 0.3488], ["Ga", 0.5, 0.5, 0.3488], ["Ga", 0.6667, 0.8333, 0.3488], ["Ga", 0.5, 0.0, 0.3488], ["Ga", 0.6667, 0.3333, 0.3488], ["Ga", 0.8333, 0.6667, 0.3488], ["Ga", 0.8333, 0.1667, 0.3488], ["N", 0.1667, 0.6667, 0.3362], ["N", 0.3333, 1.0, 0.3362], ["N", 0.1667, 0.1667, 0.3362], ["N", 0.3333, 0.5, 0.3362], ["N", 0.5, 0.8333, 0.3362], ["N", 0.5, 0.3333, 0.3362], ["N", 0.6667, 0.6667, 0.3362], ["N", 0.8333, 1.0, 0.3362], ["N", 0.6667, 0.1667, 0.3362], ["N", 0.8333, 0.5, 0.3362], ["N", 0.0, 0.8333, 0.3362], ["N", 1.0, 0.3333, 0.3362], ["H", 0.3333, 1.0, 0.316], ["H", 0.1667, 0.1667, 0.316], ["H", 0.3333, 0.5, 0.316], ["H", 0.5, 0.8333, 0.316], ["H", 0.6667, 0.6667, 0.316], ["H", 0.6667, 0.1667, 0.316], ["H", 0.8333, 0.5, 0.316], ["H", 0.0, 0.8333, 0.316], ["H", 1.0, 0.3333, 0.316], ["Ga", 0.001, 0.4985, 0.0005], ["Ga", 0.1667, 0.8328, 0.9975], ["Ga", 0.9997, 0.9994, 0.997], ["Ga", 0.1654, 0.3295, 0.0017], ["Ga", 0.3315, 0.6644, 0.0012], ["Ga", 0.3375, 0.1732, 0.9973], ["Ga", 0.5051, 0.502, 0.0018], ["Ga", 0.6647, 0.834, 0.0019], ["Ga", 0.4962, 0.9969, 0.0008], ["Ga", 0.6679, 0.3354, 0.0017], ["Ga", 0.8374, 0.6688, 0.0002], ["Ga", 0.8349, 0.1671, 0.9991], ["N", 0.1661, 0.6664, 0.0124], ["N", 0.332, 0.0021, 0.0115], ["N", 0.1667, 0.1635, 0.0121], ["N", 0.3348, 0.4986, 0.0125], ["N", 0.497, 0.8318, 0.0141], ["N", 0.5013, 0.334, 0.0136], ["N", 0.671, 0.6705, 0.0134], ["N", 0.8338, 0.0014, 0.0119], ["N", 0.6664, 0.1655, 0.0116], ["N", 0.8366, 0.5014, 0.013], ["N", 0.0018, 0.8345, 0.0119], ["N", 0.9987, 0.3316, 0.0136], ["Ga", 0.1664, 0.6673, 0.051], ["Ga", 0.3324, 0.0004, 0.0503], ["Ga", 0.1667, 0.1651, 0.0505], ["Ga", 0.3335, 0.4998, 0.0514], ["Ga", 0.4996, 0.8333, 0.0519], ["Ga", 0.4992, 0.3323, 0.0515], ["Ga", 0.6678, 0.6673, 0.0517], ["Ga", 0.8348, 0.0009, 0.0507], ["Ga", 0.667, 0.1663, 0.0509], ["Ga", 0.8343, 0.5007, 0.0514], ["Ga", 0.0008, 0.8341, 0.0504], ["Ga", 0.9995, 0.333, 0.0516], ["N", 0.0, 0.5, 0.0639], ["N", 0.1667, 0.8333, 0.0639], ["N", 0.0, 0.0, 0.0639], ["N", 0.1667, 0.3333, 0.0639], ["N", 0.3333, 0.6667, 0.0639], ["N", 0.3333, 0.1667, 0.0639], ["N", 0.5, 0.5, 0.0639], ["N", 0.6667, 0.8333, 0.0639], ["N", 0.5, 0.0, 0.0639], ["N", 0.6667, 0.3333, 0.0639], ["N", 0.8333, 0.6667, 0.0639], ["N", 0.8333, 0.1667, 0.0639], ["Ga", 0.0, 0.5, 0.1025], ["Ga", 0.1667, 0.8333, 0.1025], ["Ga", 0.0, 0.0, 0.1025], ["Ga", 0.1667, 0.3333, 0.1025], ["Ga", 0.3333, 0.6667, 0.1025], ["Ga", 0.3333, 0.1667, 0.1025], ["Ga", 0.5, 0.5, 0.1025], ["Ga", 0.6667, 0.8333, 0.1025], ["Ga", 0.5, 0.0, 0.1025], ["Ga", 0.6667, 0.3333, 0.1025], ["Ga", 0.8333, 0.6667, 0.1025], ["Ga", 0.8333, 0.1667, 0.1025], ["N", 0.1667, 0.6667, 0.1152], ["N", 0.3333, 1.0, 0.1152], ["N", 0.1667, 0.1667, 0.1152], ["N", 0.3333, 0.5, 0.1152], ["N", 0.5, 0.8333, 0.1152], ["N", 0.5, 0.3333, 0.1152], ["N", 0.6667, 0.6667, 0.1152], ["N", 0.8333, 1.0, 0.1152], ["N", 0.6667, 0.1667, 0.1152], ["N", 0.8333, 0.5, 0.1152], ["N", 0.0, 0.8333, 0.1152], ["N", 1.0, 0.3333, 0.1152], ["Ga", 0.1667, 0.6667, 0.1538], ["Ga", 0.3333, 1.0, 0.1538], ["Ga", 0.1667, 0.1667, 0.1538], ["Ga", 0.3333, 0.5, 0.1538], ["Ga", 0.5, 0.8333, 0.1538], ["Ga", 0.5, 0.3333, 0.1538], ["Ga", 0.6667, 0.6667, 0.1538], ["Ga", 0.8333, 1.0, 0.1538], ["Ga", 0.6667, 0.1667, 0.1538], ["Ga", 0.8333, 0.5, 0.1538], ["Ga", 0.0, 0.8333, 0.1538], ["Ga", 1.0, 0.3333, 0.1538], ["N", 0.0, 0.5, 0.1665], ["N", 0.1667, 0.8333, 0.1665], ["N", 0.0, 0.0, 0.1665], ["N", 0.1667, 0.3333, 0.1665], ["N", 0.3333, 0.6667, 0.1665], ["N", 0.3333, 0.1667, 0.1665], ["N", 0.5, 0.5, 0.1665], ["N", 0.6667, 0.8333, 0.1665], ["N", 0.5, 0.0, 0.1665], ["N", 0.6667, 0.3333, 0.1665], ["N", 0.8333, 0.6667, 0.1665], ["N", 0.8333, 0.1667, 0.1665], ["Ga", 0.0, 0.5, 0.2051], ["Ga", 0.1667, 0.8333, 0.2051], ["Ga", 0.0, 0.0, 0.2051], ["Ga", 0.1667, 0.3333, 0.2051], ["Ga", 0.3333, 0.6667, 0.2051], ["Ga", 0.3333, 0.1667, 0.2051], ["Ga", 0.5, 0.5, 0.2051], ["Ga", 0.6667, 0.8333, 0.2051], ["Ga", 0.5, 0.0, 0.2051], ["Ga", 0.6667, 0.3333, 0.2051], ["Ga", 0.8333, 0.6667, 0.2051], ["Ga", 0.8333, 0.1667, 0.2051], ["N", 0.1667, 0.6667, 0.2177], ["N", 0.3333, 1.0, 0.2177], ["N", 0.1667, 0.1667, 0.2177], ["N", 0.3333, 0.5, 0.2177], ["N", 0.5, 0.8333, 0.2177], ["N", 0.5, 0.3333, 0.2177], ["N", 0.6667, 0.6667, 0.2177], ["N", 0.8333, 1.0, 0.2177], ["N", 0.6667, 0.1667, 0.2177], ["N", 0.8333, 0.5, 0.2177], ["N", 0.0, 0.8333, 0.2177], ["N", 1.0, 0.3333, 0.2177], ["H", 0.3333, 1.0, 0.2379], ["H", 0.1667, 0.1667, 0.2379], ["H", 0.3333, 0.5, 0.2379], ["H", 0.5, 0.8333, 0.2379], ["H", 0.6667, 0.6667, 0.2379], ["H", 0.6667, 0.1667, 0.2379], ["H", 0.8333, 0.5, 0.2379], ["H", 0.0, 0.8333, 0.2379], ["H", 1.0, 0.3333, 0.2379], ["Si", 0.8788, 0.4223, 0.851], ["Ba", 0.5796, 0.0948, 0.8226], ["O", 0.5314, 0.5119, 0.5926], ["O", 0.6719, 0.4271, 0.7676], ["O", 0.3543, 0.2026, 0.9618], ["O", 0.2598, 0.2002, 0.8089], ["O", 0.376, 0.6892, 0.8306], ["O", 0.9727, 0.9935, 0.592], ["Si", 0.263, 0.7131, 0.682], ["Si", 0.5052, 0.8319, 0.7211], ["O", 0.43, 0.1492, 0.8986], ["Ba", 0.2584, 0.4199, 0.8407], ["O", 0.0217, 0.1507, 0.7074], ["Ba", 0.3189, 0.4828, 0.6176], ["O", 0.8576, 0.1986, 0.962], ["O", 0.2664, 0.2647, 0.6808], ["Ba", 0.1755, 0.741, 0.8404], ["O", 0.5824, 0.3946, 0.6615], ["O", 0.0426, 0.4565, 0.8504], ["Si", 0.4944, 0.7189, 0.8083], ["O", 0.6316, 0.8314, 0.9657], ["Si", 0.4902, 0.8246, 0.954], ["Ba", 0.2159, 0.5341, 0.7483], ["Si", 0.198, 0.09, 0.8335], ["O", 0.9233, 0.8634, 0.7502], ["O", 0.44, 0.042, 0.777], ["O", 0.6747, 0.3622, 0.9652], ["Ba", 0.4179, 0.3468, 0.7731], ["O", 0.1252, 0.3144, 0.5909], ["O", 0.1636, 0.6165, 0.706], ["Ba", 0.628, 0.1768, 0.9314], ["O", 0.0387, 0.3498, 0.9217], ["O", 0.4431, 0.5789, 0.7901], ["O", 0.7999, 0.9213, 0.8842], ["O", 0.4311, 0.8174, 0.692], ["O", 0.3983, 0.8473, 0.7419], ["O", 0.22, 0.8249, 0.6717], ["O", 0.9841, 0.9839, 0.9615], ["Si", 0.6733, 0.4999, 0.9539], ["Ba", 0.5323, 0.7772, 0.8756], ["Ba", 0.1584, 0.9679, 0.7692], ["O", 0.8724, 0.6373, 0.5896], ["O", 0.4982, 0.685, 0.7269], ["Si", 0.3549, 0.0419, 0.6], ["O", 0.2203, 0.0777, 0.7182], ["Ba", 0.4757, 0.5451, 0.6824], ["O", 0.8648, 0.5181, 0.6607], ["O", 0.3522, 0.6798, 0.9643], ["O", 0.0118, 0.4748, 0.9641], ["O", 0.1026, 0.1271, 0.8525], ["Ba", 0.0058, 0.7902, 0.6977], ["Ba", 0.6392, 0.3806, 0.6125], ["O", 0.3436, 0.1755, 0.5895], ["Ba", 0.9795, 0.3617, 0.6805], ["Ba", 0.1562, 0.6617, 0.929], ["O", 0.4699, 0.9784, 0.8651], ["Ba", 0.4078, 0.1196, 0.6799], ["O", 0.8811, 0.5732, 0.8479], ["Si", 0.3621, 0.0259, 0.8766], ["O", 0.8187, 0.3554, 0.5786], ["O", 0.4159, 0.4926, 0.8789], ["Ba", 0.0605, 0.7033, 0.6269], ["O", 0.7114, 0.312, 0.6944], ["O", 0.5961, 0.7442, 0.6506], ["Ba", 0.6696, 0.2315, 0.741], ["O", 0.9237, 0.337, 0.7559], ["Si", 0.7247, 0.452, 0.6796], ["O", 0.2176, 0.8939, 0.5909], ["Si", 0.39, 0.8774, 0.7734], ["O", 0.6607, 0.8913, 0.5902], ["O", 0.3142, 0.6684, 0.5928], ["O", 0.162, 0.8193, 0.9618], ["Si", 0.1905, 0.205, 0.7096], ["O", 0.9097, 0.1625, 0.6483], ["Ba", 0.4723, 0.8497, 0.6255], ["O", 0.3389, 0.104, 0.8493], ["O", 0.7924, 0.3269, 0.8763], ["O", 0.1095, 0.9306, 0.8219], ["O", 0.7973, 0.3268, 0.8246], ["O", 0.7308, 0.5685, 0.7009], ["Ba", 0.191, 0.0173, 0.9344], ["O", 0.6534, 0.4911, 0.9224], ["Ba", 0.6951, 0.6587, 0.7495], ["Ba", 0.9382, 0.189, 0.8817], ["O", 0.5053, 0.8512, 0.7894], ["O", 0.1437, 0.328, 0.9654], ["O", 0.4856, 0.8183, 0.9225], ["O", 0.6595, 0.9688, 0.7227], ["O", 0.5001, 0.053, 0.5886], ["Ba", 0.7952, 0.8271, 0.9324], ["O", 0.5422, 0.5141, 0.9658], ["O", 0.3676, 0.0549, 0.6317], ["O", 0.2169, 0.8892, 0.8855], ["O", 0.6465, 0.7816, 0.8219], ["O", 0.2562, 0.6106, 0.6581], ["Ba", 0.3514, 0.4162, 0.9318], ["O", 0.2552, 0.3265, 0.7331], ["O", 0.2295, 0.7707, 0.7822], ["O", 0.8153, 0.6406, 0.9635], ["Ba", 0.8968, 0.0854, 0.7502], ["Ba", 0.7649, 0.7636, 0.6145], ["Ba", 0.7975, 0.9513, 0.6763], ["O", 0.9665, 0.8754, 0.6545], ["Ba", 0.901, 0.4987, 0.7876], ["O", 0.4941, 0.9683, 0.9642], ["Ba", 0.1248, 0.1026, 0.6321], ["Ba", 0.8702, 0.8283, 0.8464], ["Si", 0.0089, 0.3324, 0.953], ["Ba", 0.8607, 0.1574, 0.6022], ["Ba", 0.5883, 0.4034, 0.8765]]}, "structure_after_r2scan": {"lattice_angstrom": [[9.567, 5.524, 0.0], [-9.567, 5.524, 0.0], [0.0, 0.0, 50.654]], "sites_fractional": [["Ga", 0.9755, 0.4856, 0.5545], ["Ga", 0.1684, 0.8383, 0.5549], ["Ga", 0.9997, 0.001, 0.5568], ["Ga", 0.1631, 0.3313, 0.5556], ["Ga", 0.3257, 0.664, 0.5575], ["Ga", 0.3358, 0.1726, 0.5527], ["Ga", 0.5083, 0.5062, 0.5568], ["Ga", 0.6627, 0.842, 0.5561], ["Ga", 0.4976, 0.0001, 0.5526], ["Ga", 0.6854, 0.3357, 0.5504], ["Ga", 0.84, 0.6667, 0.5554], ["Ga", 0.8336, 0.1715, 0.5442], ["N", 0.1553, 0.6608, 0.5442], ["N", 0.3327, 0.0026, 0.5404], ["N", 0.1663, 0.1675, 0.5418], ["N", 0.3351, 0.4999, 0.5435], ["N", 0.4915, 0.8304, 0.5419], ["N", 0.5105, 0.3376, 0.5426], ["N", 0.6726, 0.6762, 0.5435], ["N", 0.8341, 0.0025, 0.541], ["N", 0.6614, 0.1608, 0.5384], ["N", 0.8328, 0.5075, 0.5377], ["N", 0.0027, 0.8376, 0.5423], ["N", 0.0034, 0.338, 0.5397], ["Ga", 0.1653, 0.666, 0.5043], ["Ga", 0.3326, 0.9999, 0.5024], ["Ga", 0.1656, 0.1664, 0.5033], ["Ga", 0.3341, 0.5005, 0.5043], ["Ga", 0.4985, 0.8319, 0.5034], ["Ga", 0.5014, 0.335, 0.5033], ["Ga", 0.6679, 0.6678, 0.5042], ["Ga", 0.8335, 0.9967, 0.5023], ["Ga", 0.6636, 0.1654, 0.5004], ["Ga", 0.8344, 0.5023, 0.5009], ["Ga", 0.0004, 0.8337, 0.5037], ["Ga", 0.004, 0.3372, 0.5014], ["N", 0.0, 0.5, 0.49], ["N", 0.1667, 0.8333, 0.49], ["N", 0.0, 0.0, 0.49], ["N", 0.1667, 0.3333, 0.49], ["N", 0.3333, 0.6667, 0.49], ["N", 0.3333, 0.1667, 0.49], ["N", 0.5, 0.5, 0.49], ["N", 0.6667, 0.8333, 0.49], ["N", 0.5, 0.0, 0.49], ["N", 0.6667, 0.3333, 0.49], ["N", 0.8333, 0.6667, 0.49], ["N", 0.8333, 0.1667, 0.49], ["Ga", 0.0, 0.5, 0.4514], ["Ga", 0.1667, 0.8333, 0.4514], ["Ga", 0.0, 0.0, 0.4514], ["Ga", 0.1667, 0.3333, 0.4514], ["Ga", 0.3333, 0.6667, 0.4514], ["Ga", 0.3333, 0.1667, 0.4514], ["Ga", 0.5, 0.5, 0.4514], ["Ga", 0.6667, 0.8333, 0.4514], ["Ga", 0.5, 0.0, 0.4514], ["Ga", 0.6667, 0.3333, 0.4514], ["Ga", 0.8333, 0.6667, 0.4514], ["Ga", 0.8333, 0.1667, 0.4514], ["N", 0.1667, 0.6667, 0.4387], ["N", 0.3333, 1.0, 0.4387], ["N", 0.1667, 0.1667, 0.4387], ["N", 0.3333, 0.5, 0.4387], ["N", 0.5, 0.8333, 0.4387], ["N", 0.5, 0.3333, 0.4387], ["N", 0.6667, 0.6667, 0.4387], ["N", 0.8333, 1.0, 0.4387], ["N", 0.6667, 0.1667, 0.4387], ["N", 0.8333, 0.5, 0.4387], ["N", 0.0, 0.8333, 0.4387], ["N", 1.0, 0.3333, 0.4387], ["Ga", 0.1667, 0.6667, 0.4001], ["Ga", 0.3333, 1.0, 0.4001], ["Ga", 0.1667, 0.1667, 0.4001], ["Ga", 0.3333, 0.5, 0.4001], ["Ga", 0.5, 0.8333, 0.4001], ["Ga", 0.5, 0.3333, 0.4001], ["Ga", 0.6667, 0.6667, 0.4001], ["Ga", 0.8333, 1.0, 0.4001], ["Ga", 0.6667, 0.1667, 0.4001], ["Ga", 0.8333, 0.5, 0.4001], ["Ga", 0.0, 0.8333, 0.4001], ["Ga", 1.0, 0.3333, 0.4001], ["N", 0.0, 0.5, 0.3875], ["N", 0.1667, 0.8333, 0.3875], ["N", 0.0, 0.0, 0.3875], ["N", 0.1667, 0.3333, 0.3875], ["N", 0.3333, 0.6667, 0.3875], ["N", 0.3333, 0.1667, 0.3875], ["N", 0.5, 0.5, 0.3875], ["N", 0.6667, 0.8333, 0.3875], ["N", 0.5, 0.0, 0.3875], ["N", 0.6667, 0.3333, 0.3875], ["N", 0.8333, 0.6667, 0.3875], ["N", 0.8333, 0.1667, 0.3875], ["Ga", 0.0, 0.5, 0.3488], ["Ga", 0.1667, 0.8333, 0.3488], ["Ga", 0.0, 0.0, 0.3488], ["Ga", 0.1667, 0.3333, 0.3488], ["Ga", 0.3333, 0.6667, 0.3488], ["Ga", 0.3333, 0.1667, 0.3488], ["Ga", 0.5, 0.5, 0.3488], ["Ga", 0.6667, 0.8333, 0.3488], ["Ga", 0.5, 0.0, 0.3488], ["Ga", 0.6667, 0.3333, 0.3488], ["Ga", 0.8333, 0.6667, 0.3488], ["Ga", 0.8333, 0.1667, 0.3488], ["N", 0.1667, 0.6667, 0.3362], ["N", 0.3333, 1.0, 0.3362], ["N", 0.1667, 0.1667, 0.3362], ["N", 0.3333, 0.5, 0.3362], ["N", 0.5, 0.8333, 0.3362], ["N", 0.5, 0.3333, 0.3362], ["N", 0.6667, 0.6667, 0.3362], ["N", 0.8333, 1.0, 0.3362], ["N", 0.6667, 0.1667, 0.3362], ["N", 0.8333, 0.5, 0.3362], ["N", 0.0, 0.8333, 0.3362], ["N", 1.0, 0.3333, 0.3362], ["H", 0.3333, 1.0, 0.316], ["H", 0.1667, 0.1667, 0.316], ["H", 0.3333, 0.5, 0.316], ["H", 0.5, 0.8333, 0.316], ["H", 0.6667, 0.6667, 0.316], ["H", 0.6667, 0.1667, 0.316], ["H", 0.8333, 0.5, 0.316], ["H", 0.0, 0.8333, 0.316], ["H", 1.0, 0.3333, 0.316], ["Ga", 0.0, 0.497, 0.0005], ["Ga", 0.1655, 0.8308, 0.9976], ["Ga", 0.9988, 0.9978, 0.997], ["Ga", 0.1639, 0.3282, 0.0016], ["Ga", 0.3314, 0.6637, 0.0011], ["Ga", 0.3359, 0.1718, 0.9974], ["Ga", 0.5049, 0.5008, 0.0014], ["Ga", 0.6641, 0.8331, 0.002], ["Ga", 0.4954, 0.9958, 0.0008], ["Ga", 0.6669, 0.3335, 0.0016], ["Ga", 0.8363, 0.6665, 0.0], ["Ga", 0.8338, 0.1658, 0.9996], ["N", 0.1657, 0.6647, 0.0124], ["N", 0.3312, 0.0009, 0.0114], ["N", 0.1655, 0.1625, 0.0121], ["N", 0.3345, 0.4975, 0.0122], ["N", 0.4966, 0.831, 0.0141], ["N", 0.5008, 0.333, 0.0135], ["N", 0.6703, 0.6692, 0.0131], ["N", 0.8333, 0.0002, 0.012], ["N", 0.6655, 0.1642, 0.0118], ["N", 0.8356, 0.4998, 0.013], ["N", 0.0006, 0.8325, 0.0118], ["N", 0.9981, 0.3306, 0.0137], ["Ga", 0.1663, 0.6671, 0.051], ["Ga", 0.3322, 0.0003, 0.0503], ["Ga", 0.1665, 0.165, 0.0505], ["Ga", 0.3335, 0.4996, 0.0513], ["Ga", 0.4995, 0.8332, 0.052], ["Ga", 0.499, 0.3323, 0.0515], ["Ga", 0.6678, 0.6671, 0.0515], ["Ga", 0.8347, 0.0007, 0.0508], ["Ga", 0.6668, 0.1661, 0.051], ["Ga", 0.8341, 0.5006, 0.0514], ["Ga", 0.0005, 0.8338, 0.0504], ["Ga", 0.9995, 0.333, 0.0516], ["N", 0.0, 0.5, 0.0639], ["N", 0.1667, 0.8333, 0.0639], ["N", 0.0, 0.0, 0.0639], ["N", 0.1667, 0.3333, 0.0639], ["N", 0.3333, 0.6667, 0.0639], ["N", 0.3333, 0.1667, 0.0639], ["N", 0.5, 0.5, 0.0639], ["N", 0.6667, 0.8333, 0.0639], ["N", 0.5, 0.0, 0.0639], ["N", 0.6667, 0.3333, 0.0639], ["N", 0.8333, 0.6667, 0.0639], ["N", 0.8333, 0.1667, 0.0639], ["Ga", 0.0, 0.5, 0.1025], ["Ga", 0.1667, 0.8333, 0.1025], ["Ga", 0.0, 0.0, 0.1025], ["Ga", 0.1667, 0.3333, 0.1025], ["Ga", 0.3333, 0.6667, 0.1025], ["Ga", 0.3333, 0.1667, 0.1025], ["Ga", 0.5, 0.5, 0.1025], ["Ga", 0.6667, 0.8333, 0.1025], ["Ga", 0.5, 0.0, 0.1025], ["Ga", 0.6667, 0.3333, 0.1025], ["Ga", 0.8333, 0.6667, 0.1025], ["Ga", 0.8333, 0.1667, 0.1025], ["N", 0.1667, 0.6667, 0.1152], ["N", 0.3333, 1.0, 0.1152], ["N", 0.1667, 0.1667, 0.1152], ["N", 0.3333, 0.5, 0.1152], ["N", 0.5, 0.8333, 0.1152], ["N", 0.5, 0.3333, 0.1152], ["N", 0.6667, 0.6667, 0.1152], ["N", 0.8333, 1.0, 0.1152], ["N", 0.6667, 0.1667, 0.1152], ["N", 0.8333, 0.5, 0.1152], ["N", 0.0, 0.8333, 0.1152], ["N", 1.0, 0.3333, 0.1152], ["Ga", 0.1667, 0.6667, 0.1538], ["Ga", 0.3333, 1.0, 0.1538], ["Ga", 0.1667, 0.1667, 0.1538], ["Ga", 0.3333, 0.5, 0.1538], ["Ga", 0.5, 0.8333, 0.1538], ["Ga", 0.5, 0.3333, 0.1538], ["Ga", 0.6667, 0.6667, 0.1538], ["Ga", 0.8333, 1.0, 0.1538], ["Ga", 0.6667, 0.1667, 0.1538], ["Ga", 0.8333, 0.5, 0.1538], ["Ga", 0.0, 0.8333, 0.1538], ["Ga", 1.0, 0.3333, 0.1538], ["N", 0.0, 0.5, 0.1665], ["N", 0.1667, 0.8333, 0.1665], ["N", 0.0, 0.0, 0.1665], ["N", 0.1667, 0.3333, 0.1665], ["N", 0.3333, 0.6667, 0.1665], ["N", 0.3333, 0.1667, 0.1665], ["N", 0.5, 0.5, 0.1665], ["N", 0.6667, 0.8333, 0.1665], ["N", 0.5, 0.0, 0.1665], ["N", 0.6667, 0.3333, 0.1665], ["N", 0.8333, 0.6667, 0.1665], ["N", 0.8333, 0.1667, 0.1665], ["Ga", 0.0, 0.5, 0.2051], ["Ga", 0.1667, 0.8333, 0.2051], ["Ga", 0.0, 0.0, 0.2051], ["Ga", 0.1667, 0.3333, 0.2051], ["Ga", 0.3333, 0.6667, 0.2051], ["Ga", 0.3333, 0.1667, 0.2051], ["Ga", 0.5, 0.5, 0.2051], ["Ga", 0.6667, 0.8333, 0.2051], ["Ga", 0.5, 0.0, 0.2051], ["Ga", 0.6667, 0.3333, 0.2051], ["Ga", 0.8333, 0.6667, 0.2051], ["Ga", 0.8333, 0.1667, 0.2051], ["N", 0.1667, 0.6667, 0.2177], ["N", 0.3333, 1.0, 0.2177], ["N", 0.1667, 0.1667, 0.2177], ["N", 0.3333, 0.5, 0.2177], ["N", 0.5, 0.8333, 0.2177], ["N", 0.5, 0.3333, 0.2177], ["N", 0.6667, 0.6667, 0.2177], ["N", 0.8333, 1.0, 0.2177], ["N", 0.6667, 0.1667, 0.2177], ["N", 0.8333, 0.5, 0.2177], ["N", 0.0, 0.8333, 0.2177], ["N", 1.0, 0.3333, 0.2177], ["H", 0.3333, 1.0, 0.2379], ["H", 0.1667, 0.1667, 0.2379], ["H", 0.3333, 0.5, 0.2379], ["H", 0.5, 0.8333, 0.2379], ["H", 0.6667, 0.6667, 0.2379], ["H", 0.6667, 0.1667, 0.2379], ["H", 0.8333, 0.5, 0.2379], ["H", 0.0, 0.8333, 0.2379], ["H", 1.0, 0.3333, 0.2379], ["Si", 0.8738, 0.3986, 0.8487], ["Ba", 0.5776, 0.0886, 0.8245], ["O", 0.5276, 0.5076, 0.5928], ["O", 0.6648, 0.4081, 0.7672], ["O", 0.3482, 0.1994, 0.9618], ["O", 0.2471, 0.1775, 0.8069], ["O", 0.3717, 0.6621, 0.8309], ["O", 0.9719, 0.9908, 0.5921], ["Si", 0.2668, 0.7101, 0.6829], ["Si", 0.5124, 0.8286, 0.7214], ["O", 0.4254, 0.129, 0.8978], ["Ba", 0.2511, 0.3964, 0.8403], ["O", 0.0362, 0.1467, 0.7089], ["Ba", 0.3139, 0.4745, 0.6178], ["O", 0.8535, 0.1943, 0.9625], ["O", 0.2704, 0.2443, 0.6795], ["Ba", 0.1752, 0.7221, 0.8405], ["O", 0.5892, 0.3871, 0.6604], ["O", 0.0371, 0.4335, 0.8513], ["Si", 0.4918, 0.6944, 0.8088], ["O", 0.6306, 0.8294, 0.9657], ["Si", 0.4902, 0.8238, 0.9538], ["Ba", 0.2267, 0.5351, 0.7485], ["Si", 0.1886, 0.0704, 0.832], ["O", 0.925, 0.8411, 0.7477], ["O", 0.4424, 0.0263, 0.7795], ["O", 0.6709, 0.3549, 0.965], ["Ba", 0.4082, 0.3204, 0.7699], ["O", 0.1214, 0.3123, 0.5907], ["O", 0.1634, 0.6237, 0.7073], ["Ba", 0.6289, 0.1705, 0.9306], ["O", 0.0272, 0.3418, 0.9215], ["O", 0.4376, 0.5601, 0.7889], ["O", 0.7939, 0.907, 0.8845], ["O", 0.4322, 0.8238, 0.6935], ["O", 0.4098, 0.8392, 0.7439], ["O", 0.2223, 0.8153, 0.6696], ["O", 0.9836, 0.9808, 0.9614], ["Si", 0.6718, 0.4932, 0.9534], ["Ba", 0.5255, 0.7583, 0.8755], ["Ba", 0.1573, 0.9414, 0.7688], ["O", 0.8681, 0.6303, 0.5896], ["O", 0.5045, 0.6805, 0.7253], ["Si", 0.3565, 0.0372, 0.6002], ["O", 0.2487, 0.1, 0.7237], ["Ba", 0.4761, 0.5332, 0.6821], ["O", 0.8734, 0.5095, 0.6635], ["O", 0.3519, 0.6799, 0.9642], ["O", 0.0076, 0.4711, 0.9641], ["O", 0.0893, 0.1047, 0.8505], ["Ba", 0.9956, 0.7568, 0.6969], ["Ba", 0.6339, 0.3714, 0.6116], ["O", 0.3458, 0.1716, 0.5897], ["Ba", 0.9867, 0.3532, 0.6833], ["Ba", 0.1556, 0.6553, 0.9293], ["O", 0.4379, 0.9423, 0.8635], ["Ba", 0.4127, 0.1074, 0.6802], ["O", 0.8737, 0.5477, 0.8461], ["Si", 0.3457, 0.007, 0.8758], ["O", 0.8194, 0.3495, 0.5784], ["O", 0.4066, 0.4731, 0.8801], ["Ba", 0.059, 0.6934, 0.6265], ["O", 0.7047, 0.292, 0.6939], ["O", 0.603, 0.7471, 0.6522], ["Ba", 0.6678, 0.2123, 0.741], ["O", 0.9259, 0.3245, 0.7538], ["Si", 0.7245, 0.4361, 0.6799], ["O", 0.2166, 0.8908, 0.5912], ["Si", 0.397, 0.8636, 0.7755], ["O", 0.6597, 0.8863, 0.5907], ["O", 0.3118, 0.6637, 0.5934], ["O", 0.161, 0.815, 0.9619], ["Si", 0.2064, 0.2093, 0.7096], ["O", 0.9198, 0.1568, 0.6498], ["Ba", 0.4734, 0.8445, 0.6267], ["O", 0.3302, 0.0942, 0.8491], ["O", 0.7729, 0.2939, 0.8722], ["O", 0.1055, 0.9093, 0.8213], ["O", 0.8081, 0.3089, 0.821], ["O", 0.7248, 0.5476, 0.7018], ["Ba", 0.1892, 0.0099, 0.9344], ["O", 0.6543, 0.4824, 0.9218], ["Ba", 0.6893, 0.6424, 0.7496], ["Ba", 0.934, 0.1747, 0.8815], ["O", 0.5106, 0.8361, 0.7918], ["O", 0.1398, 0.3264, 0.9654], ["O", 0.4876, 0.8193, 0.9222], ["O", 0.6676, 0.9635, 0.7234], ["O", 0.4999, 0.0463, 0.5885], ["Ba", 0.7925, 0.8212, 0.9327], ["O", 0.5413, 0.5095, 0.9652], ["O", 0.3736, 0.0517, 0.6317], ["O", 0.1951, 0.8784, 0.8851], ["O", 0.6409, 0.7459, 0.823], ["O", 0.2655, 0.5995, 0.6613], ["Ba", 0.3459, 0.4039, 0.932], ["O", 0.2776, 0.3527, 0.728], ["O", 0.2359, 0.7538, 0.7834], ["O", 0.8132, 0.6342, 0.9633], ["Ba", 0.9093, 0.0762, 0.7509], ["Ba", 0.7635, 0.7581, 0.615], ["Ba", 0.8064, 0.9426, 0.6779], ["O", 0.9662, 0.8593, 0.6538], ["Ba", 0.8985, 0.4868, 0.7857], ["O", 0.4945, 0.9676, 0.9641], ["Ba", 0.1262, 0.0915, 0.6327], ["Ba", 0.8707, 0.808, 0.848], ["Si", 0.0033, 0.3278, 0.953], ["Ba", 0.8609, 0.1509, 0.6038], ["Ba", 0.5806, 0.387, 0.876]]}, "definitions": "The barrier for holes is the channel's valence edge less the insulator's, and that for electrons is the insulator's conduction edge less the channel's. By our own rule, the glass's valence edge passes over one filled level for every 20 anions, which in oxides usually puts it 0.2 to 0.7 eV under the highest, and with nitrogen can put it further. Its conduction edge passes over up to as many empty levels that are spread over fewer than ten atoms.", "run_times": ["r²SCAN and HSE06 on the channel's crystal (4 atoms): 11 s on 16 vCPUs (Intel Xeon).", "melt, quench and vibrations of the glass with PET-MAD, 6 runs (99 atoms): 3,023 to 3,166 s each on 4 vCPUs (AMD EPYC).", "r²SCAN relaxation of the glass in the DFT code, 6 runs (99 atoms): 298 to 809 s each on 16 vCPUs (AMD EPYC, Intel Xeon).", "levels of the glass in the DFT code, once with HSE06 and twice with dielectric-dependent PBE0, 6 runs (99 atoms): 233 to 550 s each on 16 vCPUs (AMD EPYC, Intel Xeon).", "melt and quench of the insulator on the channel with PET-MAD, 10 runs (278 atoms): 773 to 8,882 s each on 16 vCPUs (AMD EPYC, Intel Xeon).", "r²SCAN relaxation of the stack in the DFT code, 10 runs (368 atoms): 432 to 838 s each on 16 vCPUs (AMD EPYC)."]}